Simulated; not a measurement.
{"formula": "SrAgAs", "space_group": "P6_3/mmc", "property": "Bader charges", "method": {"name": "r²SCAN, with Bader's analysis of the density", "program": "our DFT code", "known_error": "In our tests on over 100 crystals, our DFT code's and VASP's mean charges of an element differed by 0.01 e in the median, and by about 0.3 e at most, in perchlorates, where our DFT code's match a calculation with all the electrons."}, "notes": ["A Bader charge is not an oxidation state: in a salt it's usually smaller, and in an alloy it also counts how the atoms share the space.", "Our own script averages the atoms' charges, and gives any maximum of the density on a bond between two like atoms of a non-metal or metalloid to those atoms."], "caution": "The crystal's structure or ground state is in some doubt; see the notes after the results.", "values": {"mean_charges_e": {"Sr": 1.45, "Ag": -0.26, "As": -1.19}, "mean_basin_volumes_Å3": {"Sr": 19.3, "Ag": 24.1, "As": 31.3}}, "structure": {"cell": {"a": 4.537, "c": 8.382}, "sites": [["Sr", "2a", 0, 0, 0], ["Ag", "2c", "1/3", "2/3", 0.25], ["As", "2d", "1/3", "2/3", 0.75]], "relaxed_in": "r²SCAN", "starting_structure": "a calculated one from the Open Quantum Materials Database"}, "ground_state": {"method": "r²SCAN", "program": "our DFT code", "energy_above_hull_meV_per_atom": 0, "magnetic_order": "none"}, "notes_on_the_results": {"notes": ["The remaining notes are on the crystal's structure and ground state.", "The crystal's relaxation began in space group P6_3mc with 6 atoms in the primitive cell, and ended within 0.03 Å of the higher symmetry of space group P6_3/mmc.", "Learned potentials relaxed some other structures of this formula and put them higher, and DFT didn't calculate them, so one may still be lower.", "In r²SCAN, a gap as narrow as this crystal's is often half the real one, or less."]}, "run_times": {"this_property": ["Our DFT code, r²SCAN single point with Bader charges (6 atoms, 320 k-points): 7 s on 4 vCPUs (AMD EPYC)."]}}